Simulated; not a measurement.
{"formula": "LaNbSn", "space_group": "P4/nmm", "property": "magnetic ground state among collinear orders", "method": {"name": "r²SCAN", "program": "dft", "known_error": "On metals with no moment on V to Ni or in an f shell in our tests, it told rightly whether a magnet has a net moment or is an antiferromagnet in 4 of 7, gave moments to 7 of 18 that have no magnetic order, and made weak magnets' moments several times too large. Its competing phases and elements may have used any of our builds. Put on one zero, their energies agreed within 0.13 meV per atom in nine of ten, but about one magnetic run in fifty ended in another state."}, "notes": ["The moments are spins alone, and a site's is that within a sphere whose radius is about 0.4 of its atom's shortest bond.", "The values with spin–orbit coupling rest on a further run, with no atom moved and the spins started along c. All the others leave it out.", "The polarisation is averaged over about 0.1 eV.", "r²SCAN can give a metal moments that are too large, or that the real one lacks, and can choose the wrong order."], "caution": "Some of these results are doubtful; see the notes after them.", "values": {"magnetic_order": "ferromagnetic", "kind_of_order_is_decided_in_this_method": true, "net_moment_μB_per_formula_unit": 0.65, "magnetisation_T": 0.094, "site_moments_μB": {"La": 0.24, "Nb": -0.03}, "spin_polarisation_at_fermi_level_percent": 38, "with_spin_orbit": {"sizes_of_spin_moments_μB": {"La": 0.24}, "net_spin_moment_μB_per_formula_unit": 0.63}, "without_it_on_the_same_k_points": {"sizes_of_spin_moments_μB": {"La": 0.24}, "net_spin_moment_μB_per_formula_unit": 0.63}, "list_of_orders": [{"order": "parallel spins", "energy_meV_per_magnetic_atom": 0}, {"order": "spins opposed in all of the La–La pairs at 6.90 Å", "energy_meV_per_magnetic_atom": 6.3}, {"order": "no moments", "energy_meV_per_magnetic_atom": 100}]}, "structure": {"origin_choice": 2, "cell": {"a": 4.28, "c": 8.769}, "sites": [["La", "2c", 0.25, 0.25, 0.3538], ["Nb", "2a", 0.75, 0.25, 0], ["Sn", "2c", 0.25, 0.25, 0.7729]], "relaxed_in": "r²SCAN", "starting_structure": "a calculated one from the Alexandria database"}, "ground_state": {"method": "r²SCAN", "program": "dft", "energy_above_hull_meV_per_atom": 145}, "notes_on_the_results": {"notes": ["By their coarse meshes of k-points, the list's energies can be several meV off.", "This is the lowest state found from eight collinear starts. The list's distances and energies, per La, are from rougher runs with fewer k-points, on the structure relaxed from parallel spins. With the two compared states relaxed and with the full k-points, the best other state lies 9.1 meV per La higher."]}}